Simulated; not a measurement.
{"formula": "Sr2Mn2CmO7", "space_group": "I4mm", "property": "band gap", "method": {"name": "HSE06, without phonons or spin–orbit coupling", "program": "dft"}, "notes": ["HSE06 exaggerates a metal's splitting of the spins, and can make a half-metal of one that really has no such gap, or no moments.", "The calculation keeps the crystal's symmetry, so it could miss a gap that needs orbitals or charges to order, or atoms to pair.", "The remaining notes are on the crystal's structure and ground state.", "Nearly all the compounds of Cm from which the hull is built are copies of like elements' compounds, so a missing competing phase is likelier than usual.", "r²SCAN+U can choose the wrong magnetic order, or give one to a crystal that really has none."], "caution": "Some of these results are doubtful; see the notes after them.", "values": {"band_gap_eV": 0.0, "gap_of_one_spin_eV": 3.86, "sizes_of_the_largest_moments_within_atomic_spheres_μB": {"Cm": 6.38, "Mn": 3.11}}, "structure": {"cell": {"a": 3.86, "c": 19.82}, "sites": [["Sr", "2a", 0, 0, 0], ["Sr", "2a", 0, 0, 0.1775], ["Mn", "2a", 0, 0, 0.3985], ["Mn", "2a", 0, 0, 0.5939], ["Cm", "2a", 0, 0, 0.8132], ["O", "2a", 0, 0, 0.2994], ["O", "2a", 0, 0, 0.4939], ["O", "2a", 0, 0, 0.6973], ["O", "4b", 0, 0.5, 0.0927], ["O", "4b", 0, 0.5, 0.3916]], "relaxed_in": "r²SCAN+U (U = 1.7 eV on Mn)", "starting_structure": "a guess, made by putting other elements into another crystal's structure, with its cell estimated from like compounds, by learned potentials and a fit to DFT's volumes"}, "ground_state": {"method": "r²SCAN+U", "program": "dft", "energy_above_hull_meV_per_atom": 6, "band_gap_eV": 0.0, "band_gap_with_spin_orbit_eV": 0.0, "magnetic_order": "ferrimagnetic", "kind_of_order_is_decided_in_this_method": false}, "notes_on_the_results": {"notes": ["It is a half-metal in HSE06: the spin of the negative moments has a gap of 3.86 eV, with the Fermi level about 1.9 eV above the gap's lower edge.", "In r²SCAN+U it is a half-metal too.", "The remaining notes are on the crystal's structure and ground state.", "The Mn ions lie on a symmetry axis and, by a rough count from the net moment, may have their d level partly filled, and no run started from a Jahn–Teller distortion that alternates from ion to ion. So r²SCAN+U could have missed a gap that needs such a distortion, or an order of the orbitals or charges.", "The crystal comes out as a metal with its U, which suits insulators: a U favours moments, and an order of charges or orbitals that would open a gap can be missed."], "on_the_method": {"known_error": "In our tests HSE06 and r²SCAN disagreed on which magnets are half-metals, as on Co₂MnSi and Co₂FeSi, and we have no test of one spin's gap against measurement."}}, "run_times": {"this_property": ["HSE06 single point with band energies, 4 runs (12 atoms, 147 k-points, bands at 5 k-points, spin-polarised): 5.2 to 7.5 min each on 16 vCPUs (Intel Xeon), summing to 25 min.", "PBEsol+U single point, 7 runs (12 atoms, 25 k-points, spin-polarised): 9 to 20 s each on 4 vCPUs (Intel Xeon), summing to 1.9 min.", "PBEsol+U search for the lowest filling of the orbitals (12 atoms, 25 k-points, spin-polarised, light settings): 14 s on 4 vCPUs (Intel Xeon).", "Together these used 6.7 vCPU-hours."]}}